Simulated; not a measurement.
{"formula": "Ra2EuB6O12", "space_group": "R-3", "property": "band gap", "method": {"name": "HSE06, without phonons or spin–orbit coupling", "program": "our DFT code", "known_error": "In our tests on three rock-salt chalcogenides of divalent europium, HSE06's gap was 1 to 1.5 eV narrower than the measured one, and we have no test on its other compounds."}, "notes": ["The least direct gap is taken within one spin.", "With divalent europium this gap depends on the code: VASP's is usually about 0.3 eV narrower than our DFT code's.", "HSE06 with spin–orbit coupling isn't set up here for magnets.", "Spin–orbit coupling, which is left out, may change this gap.", "Coordinates of k are in the reciprocal axes of the conventional cell.", "The remaining notes are on the crystal's structure and ground state.", "Nearly all the compounds of Ra from which the hull is built are copies of like elements' compounds, so a missing competing phase is likelier than usual.", "r²SCAN can make the volume of a compound of divalent Eu 5% too small.", "r²SCAN can choose the wrong magnetic order in a metal."], "caution": "The crystal's structure or ground state is in some doubt; see the notes after the results.", "structure": {"cell": {"a": 7.333, "c": 18.479}, "sites": [["Ra", "6c", 0, 0, 0.2084], ["Eu", "3a", 0, 0, 0], ["B", "18f", 0.0444, 0.2131, 0.5816], ["O", "18f", 0.0059, 0.7478, 0.0895], ["O", "18f", 0.0425, 0.2058, 0.4163]], "relaxed_in": "r²SCAN", "starting_structure": "a guess, made by putting other elements into another crystal's structure, with its cell estimated from like compounds, by learned potentials and a fit to DFT's volumes"}, "values": {"band_gap_eV": 1.96, "gap_type": "indirect, but nearly direct", "valence_top_at": "zone-boundary point k = (0.5, 0, 0.5)", "conduction_bottom_at": "Γ", "least_direct_gap_eV": 1.98, "least_direct_gap_at": "Γ", "band_gap_with_spin_orbit_eV": null}, "ground_state": {"method": "r²SCAN", "program": "our DFT code", "energy_above_hull_meV_per_atom": 0, "band_gap_eV": 0.0, "band_gap_with_spin_orbit_eV": 0.0, "magnetic_order": "ferromagnetic", "kind_of_order_is_decided_in_this_method": false}, "notes_on_the_results": {"notes": ["Both edges belong to the majority spin.", "The structure was relaxed as a metal's, since r²SCAN leaves it no gap.", "The remaining notes are on the crystal's structure and ground state.", "The magnetic order is undecided, since the lowest states are too close to rank with confidence. The spins lie 7.3 Å or more apart and hardly couple, so they would be paramagnetic at all but the lowest temperatures.", "r²SCAN puts europium's filled 4f states too high, which often closes a gap, and then makes its magnetic order unreliable. In that functional the crystal's electrons nearly fill whole bands, so the real one may well be a semiconductor.", "Spin–orbit coupling takes the ground state's density of states at the Fermi level from 0.05 to 0.49 per eV per atom."]}, "run_times": {"this_property": ["Our DFT code, HSE06 single point with band energies (21 atoms, 50 k-points, bands at 3 k-points, spin-polarised): 52 s on 32 vCPUs (Intel Xeon)."]}}